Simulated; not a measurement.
{"series": "Zr adatoms on metals' fcc (100) faces", "what_changes": "the substrate's metal", "about": "These values are gathered from the members' own records, and the series may have further members that aren't given here. A pair of members is compared in the methods that have both. The methods disagree on it if two put it in opposite orders, each by more than any stated margin, and it's otherwise too close to tell if one is within that margin. Signs are counted likewise. A percentage is null where the mean size is within the margin. Agreement between methods doesn't show that they're right.", "quantities": [{"quantity": "barrier for hopping, in the easiest direction, in eV", "methods_and_checks": ["Plane-wave PAW in the DFT code. Sites and paths were searched on a learned potential that was corrected to each member's first method, and were converged in every semilocal one, while any hybrid's values are single points. A barrier for hopping is the highest saddle on the lowest route that was found from the adatom's lowest site to a copy of it, less that site's energy. On flat faces, mostly of metals, r²SCAN+rVV10's barriers have a median error of 26% against 87 measurements, which misses our mark of 20%."], "members": [{"member": "Al(100)", "r²SCAN+rVV10": 0.745, "PBEsol": 0.641, "RPBE": 0.642}, {"member": "fcc Co(100)", "RPBE": 0.361, "r²SCAN+rVV10": 0.263}, {"member": "Ni(100)", "note": "Its own record lists a doubt, and the adatom is only metastable on the surface.", "RPBE": 0.562, "r²SCAN+rVV10": 0.491}, {"member": "Cu(100)", "r²SCAN+rVV10": 0.481, "PBEsol": 0.488, "RPBE": 0.436}, {"member": "Rh(100)", "note": "Its own record lists a doubt.", "r²SCAN+rVV10": 0.774, "PBEsol": 0.809, "RPBE": 0.738}, {"member": "Pd(100)", "note": "Its own record lists a doubt.", "PBEsol": 1.263, "r²SCAN+rVV10": 1.256, "RPBE": 1.192}, {"member": "Ag(100)", "r²SCAN+rVV10": 0.612, "PBEsol": 0.716, "RPBE": 0.585}, {"member": "Ir(100)", "r²SCAN+rVV10": 1.077, "PBEsol": 1.087, "RPBE": 1.0}, {"member": "Pt(100)", "r²SCAN+rVV10": 1.453, "PBEsol": 1.423, "RPBE": 1.354}, {"member": "Au(100)", "note": "Its own record lists a doubt, and the adatom is only metastable on the surface.", "r²SCAN+rVV10": 1.41, "PBEsol": 1.401}], "agreement": {"margin": 0.02, "RPBE against r²SCAN+rVV10": {"on_each_member's_sign": {"agree": 9, "disagree": 0}, "on_each_pair's_order": {"agree": 35, "disagree": 0, "too_close_to_tell": 1}, "mean_difference": -0.0313, "mean_absolute_difference_as_percent_of_the_mean_size": 8.7, "mean_absolute_difference_in_changes_between_members_as_percent_of_their_mean_size": 17.1}, "PBEsol against r²SCAN+rVV10": {"on_each_member's_sign": {"agree": 8, "disagree": 0}, "on_each_pair's_order": {"agree": 27, "disagree": 1}, "mean_difference": 0.0025, "mean_absolute_difference_as_percent_of_the_mean_size": 3.9, "mean_absolute_difference_in_changes_between_members_as_percent_of_their_mean_size": 14.6}}}, {"quantity": "barrier for exchange with a surface atom, in eV", "methods_and_checks": ["Plane-wave PAW in the DFT code. Sites and paths were searched on a learned potential that was corrected to each member's first method, and were converged in every semilocal one, while any hybrid's values are single points. In an exchange the adatom takes a surface atom's place, and that atom becomes the adatom. On flat faces, mostly of metals, r²SCAN+rVV10's barriers have a median error of 26% against 87 measurements, which misses our mark of 20%."], "members": [{"member": "Al(100)", "r²SCAN+rVV10": 0.315, "PBEsol": 0.194, "RPBE": 0.18}, {"member": "Ni(100)", "note": "Its own record lists a doubt, and the adatom is only metastable on the surface.", "RPBE": 0.976}, {"member": "Cu(100)", "r²SCAN+rVV10": 0.737, "PBEsol": 0.672, "RPBE": 0.494}, {"member": "Pd(100)", "note": "Its own record lists a doubt.", "PBEsol": 0.591, "r²SCAN+rVV10": 0.549, "RPBE": 0.376}, {"member": "Ag(100)", "r²SCAN+rVV10": 0.437, "PBEsol": 0.405, "RPBE": 0.228}, {"member": "Ir(100)", "r²SCAN+rVV10": 1.705, "PBEsol": 1.822, "RPBE": 1.474}, {"member": "Pt(100)", "r²SCAN+rVV10": 0.609, "PBEsol": 0.697, "RPBE": 0.465}, {"member": "Au(100)", "note": "Its own record lists a doubt, and the adatom is only metastable on the surface.", "r²SCAN+rVV10": 0.046, "PBEsol": 0.087, "RPBE": 0.005}], "agreement": {"margin": 0.02, "r²SCAN+rVV10 against RPBE": {"on_each_member's_sign": {"agree": 6, "disagree": 0, "too_close_to_tell": 1}, "on_each_pair's_order": {"agree": 21, "disagree": 0}, "mean_difference": 0.168, "mean_absolute_difference_as_percent_of_the_mean_size": 36.5, "mean_absolute_difference_in_changes_between_members_as_percent_of_their_mean_size": 16.4}, "PBEsol against RPBE": {"on_each_member's_sign": {"agree": 6, "disagree": 0, "too_close_to_tell": 1}, "on_each_pair's_order": {"agree": 20, "disagree": 1}, "mean_difference": 0.178, "mean_absolute_difference_as_percent_of_the_mean_size": 38.7, "mean_absolute_difference_in_changes_between_members_as_percent_of_their_mean_size": 25.4}}}, {"quantity": "adsorption energy, in eV", "methods_and_checks": ["Plane-wave PAW in the DFT code. Sites and paths were searched on a learned potential that was corrected to each member's first method, and were converged in every semilocal one, while any hybrid's values are single points. An adsorption energy is from the clean slab and the free atom, and is negative where the atom binds. Against 26 measured adsorption energies of metal atoms, nearly all on metals, r²SCAN+rVV10's median error is 26% (0.53 eV; always guessing the measured median gives 15%), and it binds too strongly in 21. That misses our mark of 10%."], "members": [{"member": "Al(100)", "r²SCAN+rVV10": -4.475, "PBEsol": -5.384, "RPBE": -4.53}, {"member": "fcc Co(100)", "RPBE": -5.756, "r²SCAN+rVV10": -5.513}, {"member": "Ni(100)", "note": "Its own record lists a doubt, and the adatom is only metastable on the surface.", "RPBE": -6.164, "r²SCAN+rVV10": -6.584}, {"member": "Cu(100)", "r²SCAN+rVV10": -4.338, "PBEsol": -5.12, "RPBE": -3.815}, {"member": "Rh(100)", "note": "Its own record lists a doubt.", "r²SCAN+rVV10": -8.022, "PBEsol": -8.686, "RPBE": -7.357}, {"member": "Pd(100)", "note": "Its own record lists a doubt.", "PBEsol": -8.865, "r²SCAN+rVV10": -8.011, "RPBE": -7.428}, {"member": "Ag(100)", "r²SCAN+rVV10": -3.31, "PBEsol": -4.115, "RPBE": -2.914}, {"member": "Ir(100)", "r²SCAN+rVV10": -8.715, "PBEsol": -9.25, "RPBE": -7.965}, {"member": "Pt(100)", "r²SCAN+rVV10": -9.258, "PBEsol": -9.767, "RPBE": -8.455}, {"member": "Au(100)", "note": "Its own record lists a doubt, and the adatom is only metastable on the surface.", "r²SCAN+rVV10": -5.651, "PBEsol": -6.444, "RPBE": -5.193}], "agreement": {"margin": 0.02, "all methods": {"on_each_member's_sign": {"agree": 10, "disagree": 0}, "on_each_pair's_order": {"agree": 43, "disagree": 1, "too_close_to_tell": 1}}, "RPBE against r²SCAN+rVV10": {"on_each_member's_sign": {"agree": 10, "disagree": 0}, "on_each_pair's_order": {"agree": 43, "disagree": 1, "too_close_to_tell": 1}, "mean_difference": 0.43, "mean_absolute_difference_as_percent_of_the_mean_size": 7.7, "mean_absolute_difference_in_changes_between_members_as_percent_of_their_mean_size": 15.4}, "PBEsol against r²SCAN+rVV10": {"on_each_member's_sign": {"agree": 8, "disagree": 0}, "on_each_pair's_order": {"agree": 27, "disagree": 0, "too_close_to_tell": 1}, "mean_difference": -0.731, "mean_absolute_difference_as_percent_of_the_mean_size": 11.3, "mean_absolute_difference_in_changes_between_members_as_percent_of_their_mean_size": 6.3}}}]}